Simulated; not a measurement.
{"step": "SiH2I2* → SiH2I* + I*", "covered_by": "I*, 7 in the cell, or 5.6 a nm²", "face": "tetragonal MoSi₂(112)", "about": "Part of a network of reactions for the thermal atomic layer deposition of MoSi2 on itself. The slab was cut from the crystal at rev-vdW-DF2's lattice (a = 3.215, c = 7.867 Å), and is 8.3 Å thick, with its lowest 57% of atoms held and Si outermost. In rev-vdW-DF2 it had the lowest surface energy of 19 endings of 9 low-index faces that aren't polar, each in its smallest cell, at chemical potentials midway between those of the film's equilibria with its two neighbouring solids. In rev-vdW-DF2's tests of this slab with Cl, CO and an adatom, a finer k-mesh than the energies' moved an energy of adsorption by up to 0.02 eV (1.8%), a wider cell (where the site was the same) by 0.03 eV (2.3%), and more held layers by 0.09 eV (7.4%), where the percentages are of those energies' mean size. Its outer atoms shift off their symmetric places, in patterns that lie within 0.02 eV a cell of one another. The film is taken to be this form of the crystal, though it may grow in another, or be amorphous.", "method": "Plane-wave PAW DFT in our DFT code. rev-vdW-DF2 made the structures and vibrations, from starts that learned potentials proposed, and r²SCAN+rVV10, optB88-vdW and RPBE are single points on those structures. optB88-vdW is close kin to rev-vdW-DF2, so their agreement shows little. RPBE has no dispersion, so it binds large fragments too weakly, to the slab and to each other. A star marks what is adsorbed. Energies are electronic, with no zero-point energy unless they say so. PET-MAD ran with D3 dispersion. The slab is Mo24Si60, with its lowest 48 atoms held, in a cell of 1.24 nm² by 27.5 Å, with a dipole correction. Its k-mesh is 2×2 shifted for structures and 3×3 for energies, which are extrapolated from a Gaussian smearing of 0.2 eV. Each energy had a search for lower electronic states. rev-vdW-DF2's also tested for a magnet, and the other methods have spin only where it found one. In a bond or a structure the slab's atoms are marked (s) and the layer's (l), and z is from the slab's highest atom under the layer alone. Atoms count as bonded within 1.22 times the sum of their covalent radii plus 0.1 Å, and hollows of different stacking aren't told apart. Wavenumbers are with the slab held still, so by the reduced mass the stretch of a bond to one of its atoms is too low, by up to about half where that atom is much the lighter. The layer is held still too, so the stretch of a heavy atom's bond to one of its light atoms can be several times too low. The layer's copies are spectators, and whatever the equation names is added to them. Every structure has that same count, which stay whole on the slab but are arranged anew, and its energy is taken against the layer alone, as its own search arranged it, which needn't be the lowest way. What is added can squeeze the spectators into the rest of a small cell, which can cost more than on a wide face at this coverage. Only a metal atom that is added, bare or in a complex, may bond to spectators, and not if one of its ligands is their like. Any other bond to one counts as another species, and so as another step. Whether such a layer would form, or last at a process's temperature, isn't tested here. Each reactant and product is at its lowest found, in a cell of its own with the whole layer. But SiH2I2* was sought by landing the free molecule, so a lower form may lie behind a barrier. A path may pass through such a form, and the values still count from the given one.", "the_layer_alone_in_rev-vdW-DF2": {"copies_by_their_bonds": {"I to 1 Si": 6, "I to 1 Mo and 2 Si": 1}, "it_rebuilds_the_face": "It moves atoms of the slab by up to about 1.0 Å."}, "search": "The learned potential PET-MAD began 18 scans and 40 guesses with the bonds half made, tried tops in 80 further arrangements of the spectators, and refined the lowest. Another search began from a low pose of SiH2I2* that DFT had relaxed. DFT tried only the lowest few paths, and a lower one may exist. Moves between sites, of the spectators too, are taken to be faster than the step.", "known_errors": ["Against 15 barriers of small molecules on Ru, Rh, Ir and NiAl, derived from measurements (three are those of functionals that match molecular beams, one of them RPBE), the mean absolute error was 0.41 eV (46% of the mean size) in rev-vdW-DF2, 0.50 (55%) in r²SCAN+rVV10, 0.35 (39%) in optB88-vdW and 0.16 (18%) in RPBE. On average rev-vdW-DF2 put the 7 from the gas 0.56 eV (77%) too low, the 5 splittings on the surface 0.29 eV (31%) too low and the 3 recombinations 0.28 eV (22%) too high. In rev-vdW-DF2, 29 differences between them of over 0.2 eV (0.87 on average) were 58% off, and 86% had the right sign. So rev-vdW-DF2 missed our pass mark (0.2 eV and 25%, with differences under 50% off and 85% right in sign). RPBE met it. Trends between faces are barely tested. No measured case had a halogen, a precursor or a large ligand, or was on Mo or a silicide.", "That check is of clean faces. Among spectators only two values were checked, water's binding among O on Ru and CO's barrier to burning among O on Rh (with 0.44 of a layer, against the measured 0.5), and the mean absolute error was 0.18 eV (20% of the mean size) in rev-vdW-DF2, 0.33 (37%) in r²SCAN+rVV10, 0.18 (21%) in optB88-vdW and 0.27 (30%) in RPBE. These are too few for a pass.", "A lower arrangement may exist. A fragment that is no step's reactant has seldom had such a start.", "Of 161 random states and tops on covered faces, a search twice as long from another seed found one lower by over 0.1 eV for 29 (18%), by 1.12 eV at most, and only a higher one for 25. It found one for 1 of the 2 that had none.", "In 14 random cases with no spin in the narrower cells, VASP's r²SCAN+rVV10 gave the saddles' heights over their two ends within 0.008 eV of this program's on average (1.0% of their mean size), and 0.04 eV at worst."], "outcome": "The top is a saddle that was converged on DFT's forces, with a negative curvature along its mode. DFT relaxations from its two sides gave the structures before and after it. Those could stop at 0.05 eV/Å, so either may be a shelf and no true minimum.", "top_above_the_reactants_eV": {"covered": {"rev-vdW-DF2": 1.25, "r²SCAN+rVV10": 1.39, "optB88-vdW": 1.38, "RPBE": 2.44, "range": "1.19 eV, 74% of their mean size (0.14 eV without RPBE)"}, "clean": {"rev-vdW-DF2": 0.18, "r²SCAN+rVV10": 0.22, "optB88-vdW": 0.23, "RPBE": 0.19}}, "top_above_the_free_molecule_eV": {"covered": {"rev-vdW-DF2": 0.76, "r²SCAN+rVV10": 0.85, "optB88-vdW": 0.75, "RPBE": 2.7, "signs": "agree"}, "clean": {"rev-vdW-DF2": -0.46, "r²SCAN+rVV10": -0.43, "optB88-vdW": -0.48, "RPBE": 0.36}}, "top_above_the_products_eV": {"clean": {"rev-vdW-DF2": 1.51, "r²SCAN+rVV10": 1.69, "optB88-vdW": 1.58, "RPBE": 1.55}}, "reaction_energy_eV": {"clean": {"rev-vdW-DF2": -1.33, "r²SCAN+rVV10": -1.47, "optB88-vdW": -1.35, "RPBE": -1.36}}, "rise_of_the_top_from_the_clean_face_eV": {"rev-vdW-DF2": 1.22, "r²SCAN+rVV10": 1.28, "optB88-vdW": 1.23, "RPBE": 2.34, "range": "1.12 eV, 74% of their mean size (0.06 eV without RPBE)", "signs": "agree"}, "rates": {"about": "By transition-state theory, at kT/h over the highest in free energy of the top and the two sides, with no tunnelling, diffusion or count of equivalent paths. Where two fragments meet, a constant is per site, and is to be multiplied by both coverages. The adsorbate's atoms vibrate harmonically on a rigid slab, with imaginary modes and those under 50 cm⁻¹ raised to that, which understates the entropy of what is loosely bound. They leave out the layer's own vibrations and the entropy of its arrangements.", "°C": [200, 300, 400]}, "in_rev-vdW-DF2": {"apart": {"SiH2I2*": "it lies clear of the slab", "I*": "I to 1 Mo and 1 Si", "SiH2I*": "Si to 1 Si"}, "along_the_path": {"before": {"eV_against_the_top_on_the_structures_mesh": -0.96, "parting_Si2–I5_Å": 2.47, "bonded": "it lies clear of the slab"}, "top": {"eV_against_the_top_on_the_structures_mesh": 0.0, "parting_Si2–I5_Å": 3.05, "bonded": "Si to 1 Si; I to 1 Si"}, "after": {"eV_against_the_top_on_the_structures_mesh": -0.44, "parting_Si2–I5_Å": 4.03, "bonded": "Si to 1 Si; I to 1 Si"}}, "at_the_top": {"bonds_to_the_slab_Å": {"Si2–Si(s)": [2.61], "I5–Si(s)": [2.68]}, "own_bonds_Å": {"I1–Si2": 2.52, "Si2–H3": 1.49, "Si2–H4": 1.51, "Si2–I5": 3.05}, "bader_charge_e": -0.24, "bader_charges_e": {"I1": -0.47, "Si2": 1.77, "H3": -0.6, "H4": -0.6, "I5": -0.34}, "work_function_eV": {"the_layer_alone": 5.22, "with_it": 5.17}, "wavenumbers_cm-1": "92i 20 34 73 75 103 123 155 279 365 630 695 733 1983 2118", "to_the_nearest_spectators_Å": ["H3–I(l) 2.86", "I5–I(l) 3.63", "Si2–I(l) 3.65"], "structure_Å": "I1 0.00 0.00 4.45; Si2 -0.56 0.27 2.01; H3 -1.24 1.60 2.11; H4 0.80 0.23 1.33; I5 -1.91 -2.44 2.25; Si(s) -1.57 0.13 -0.39; Si(s) -1.67 -2.27 -0.41; I(l) -3.36 3.49 2.45; I(l) -4.25 0.11 1.15; I(l) 1.21 3.46 2.25"}}, "notes": ["The two faces' tops are bound in unlike ways, so their difference includes a change of path.", "In RPBE the reactant lies above the free molecule at this structure, so barriers and rates from that state mean little there."], "doubts": ["Some of these results are doubtful; see the notes after them."], "notes_on_the_results": {"doubts": ["SiH2I2*, with the layer, moves an atom of the slab by about 0.98 Å, so it doesn't simply lie on the face as that was cut.", "I*, with the layer, moves an atom of the slab by about 0.89 Å, so it doesn't simply lie on the face as that was cut.", "SiH2I*, with the layer, moves an atom of the slab by about 0.99 Å, so it doesn't simply lie on the face as that was cut.", "In rev-vdW-DF2 1 of 5 starts of SiH2I* didn't stay as they were. The lowest of those bonded to a spectator, or changed or pushed off one, 0.25 eV above the given state.", "The top, with the layer, moves an atom of the slab by about 1.16 Å, so it doesn't simply lie on the face as that was cut."]}, "run_times": ["a search for a fragment's layers with the learned potential PET-MAD (102 atoms): 2,400 s on 16 vCPUs (AMD EPYC).", "anneals by molecular dynamics, and relaxations with a learned potential, and not DFT (91 atoms): 99 s on one shared H100.", "relaxations with a learned potential, and not DFT (91 atoms): 2 s on one shared H100.", "rev-vdW-DF2 relaxation of a slab in our DFT code, 5 runs (91 atoms): 82 to 114 s each on 16 vCPUs (AMD EPYC).", "rev-vdW-DF2 single point on a slab in our DFT code, with a search for lower electronic states, 4 runs (91 to 96 atoms): 32 to 467 s each on 16 vCPUs (AMD EPYC, Intel Xeon).", "a search for a fragment's poses with the learned potential PET-MAD (89 atoms): 543 s on 16 vCPUs (AMD EPYC).", "a search for a step's saddles with the learned potential PET-MAD, 3 runs (89 to 96 atoms): 1,370 to 2,442 s each on 16 vCPUs (AMD EPYC).", "a search for a fragment's poses among spectators with the learned potential PET-MAD (96 atoms): 1,001 s on 16 vCPUs (Intel Xeon).", "rev-vdW-DF2 search for a saddle and its ends in our DFT code, with the learned potential PET-MAD choosing the steps, 2 runs (96 atoms): 463 to 647 s each on 16 vCPUs (AMD EPYC).", "r²SCAN+rVV10 single point on a slab in our DFT code, with a search for lower electronic states, 2 runs (91 to 96 atoms): 138 to 152 s each on 16 vCPUs (AMD EPYC).", "optB88-vdW single point on a slab in our DFT code, with a search for lower electronic states, 2 runs (91 to 96 atoms): 70 to 171 s each on 16 vCPUs (AMD EPYC, Intel Xeon).", "RPBE single point on a slab in our DFT code, with a search for lower electronic states, 2 runs (91 to 96 atoms): 41 to 124 s each on 16 vCPUs (AMD EPYC, Intel Xeon).", "rev-vdW-DF2 force constants of an adsorbate by finite differences in our DFT code (96 atoms): 469 s on 16 vCPUs (AMD EPYC)."]}